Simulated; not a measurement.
{"formula": "CsICl4", "space_group": "C2/c", "property": "electric field gradients and quadrupole couplings", "method": {"name": "r²SCAN+rVV10", "program": "dft", "known_error": "In our tests on 74 crystals, 83 quadrupole couplings of various elements lay typically 10% from the measured ones, and within 25% four times in five, though small ones can be far off."}, "notes": ["The gradients are for atoms at rest. Vzz is the tensor's principal value of largest size. A coupling is the size of eQVzz/h, for the isotope's tabulated quadrupole moment Q (Stone, IAEA, INDC(NDS)-0833, 2021). A site's number counts its element's sites in the structure's order.", "Spin–orbit coupling is left out, which can move the gradients at and beside I. In our tests it moved some heavy elements' by next to nothing, and Bi's in Bi₂Se₃ by over half.", "The remaining notes are on the crystal's structure and ground state.", "The gap of a halide in r²SCAN+rVV10 is typically 25 to 35% too narrow, by our tests."], "structure": {"cell": {"a": 12.577, "b": 5.881, "c": 10.687, "beta": 97.01}, "sites": [["Cs", "4e", 0, 0.2502, 0.25], ["I", "4c", 0.25, 0.25, 0], ["Cl", "8f", 0.0523, 0.2478, 0.9251], ["Cl", "8f", 0.2238, 0.0772, 0.6464]], "relaxed_in": "r²SCAN+rVV10", "starting_structure": "a calculated one from the Alexandria database"}, "values": {"sites": {"Cs": {"Vzz_1e21_V_per_m2": 3.96, "asymmetry": 0.69, "isotope": "133Cs", "quadrupole_coupling_size_MHz": 0.329, "highest_NQR_line_MHz": 0.067}, "I": {"Vzz_1e21_V_per_m2": -175, "asymmetry": 0.02, "isotope": "127I", "quadrupole_coupling_size_MHz": 2912, "highest_NQR_line_MHz": 874}, "Cl1": {"Vzz_1e21_V_per_m2": 23.1, "asymmetry": 0.08, "Vzz_axis": "towards a neighbouring I", "isotope": "35Cl", "quadrupole_coupling_size_MHz": 45.6, "highest_NQR_line_MHz": 22.8}, "Cl2": {"Vzz_1e21_V_per_m2": 23.5, "asymmetry": 0.14, "Vzz_axis": "towards a neighbouring I", "isotope": "35Cl", "quadrupole_coupling_size_MHz": 46.5, "highest_NQR_line_MHz": 23.3}}}, "ground_state": {"method": "r²SCAN+rVV10", "program": "dft", "energy_above_hull_meV_per_atom": 0, "magnetic_order": "none"}, "notes_on_the_results": {"notes": ["By Löwdin's projections, Cl1's p orbital along the axis of Vzz holds 1.52 electrons, and the two across it 1.91 each on average; Cl2's p orbital along the axis of Vzz holds 1.52 electrons, and the two across it 1.93 each on average. These counts move charge from anions to cations, so they compare only between sites with like neighbours, and to about 0.03 electron. In our tests such counts followed large changes of a gradient, but not always those of about 10%."]}, "run_times": {"this_property": ["r²SCAN+rVV10 single point with electric field gradients (12 atoms, 108 k-points): 21 s on 16 vCPUs (Intel Xeon).", "r²SCAN+rVV10 single point (12 atoms, 108 k-points): 11 s on 16 vCPUs (AMD EPYC).", "Together these used 8.5 vCPU-minutes."]}}